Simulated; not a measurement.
{"formula": "V5MoAl2", "space_group": "P-4m2", "property": "orbital make-up of the electronic states", "method": {"name": "r²SCAN, with Löwdin's projections of the states", "program": "our DFT code", "known_error": "In our tests on 61 crystals, our DFT code and VASP agreed within 0.05 eV on a centre and 1 point on a share nine times in ten, but another choice of orbitals often changes a share by 10 to 60% of itself, and typically moves a centre by 0.1 eV, or by 0.3 for an early metal's d and 0.7 for a metal's p."}, "notes": ["Our DFT code projects the states on free atoms' orbitals, made orthogonal by Löwdin's method, and our own script averages over energy, so counts and shares are approximate.", "A shell's centre is the mean energy of the middle 80% of its filled states, over all its element's atoms, and its marks are the means around their 10% and 90% points. Its count includes its share of the bonds, so a formally empty shell has one too.", "Energies are from the Fermi level, and states are counted down to −17 eV. A shell may have gaps between its marks, so its centre is a mean and needn't be a level. Weight in a distant band can pull a mark far out, and the centre too.", "Densities of states are of both spins, and are converged to about 5%, except beside narrow peaks and in dips. Those at the Fermi level are averaged over about 0.1 eV, so beside a steep edge they take in its tail.", "The rest of the states lies in shells that aren't named, such as most elements' outer s, or in no orbital, as between the atoms. Most metals' empty p shells aren't projected on, so their neighbours' counts and shares take in part of that weight.", "The remaining notes are on the crystal's structure and ground state.", "r²SCAN can give a metal moments that are too large, or that the real one lacks, and can choose the wrong order."], "caution": "The crystal's structure or ground state is in some doubt; see the notes after the results.", "values": {"filled_shells": {"V 3d": {"electrons_per_atom": 4.0, "centre_eV": -1.41, "lower_mark_eV": -3.3, "upper_mark_eV": -0.2}, "Mo 4d": {"electrons_per_atom": 5.5, "centre_eV": -2.15, "lower_mark_eV": -4.1, "upper_mark_eV": -0.5}, "Al 3p": {"electrons_per_atom": 2.5, "centre_eV": -2.63, "lower_mark_eV": -4.6, "upper_mark_eV": -0.8}}, "states_at_the_fermi_level_per_eV_per_atom": 0.9, "mean_states_per_eV_per_atom_in_ranges_from_the_fermi_level": {"−1.5 to 0 eV": 1.22, "−0.3 to 0 eV": 1.56, "0 to 0.3 eV": 0.85, "0 to 1.5 eV": 0.7}, "shares_at_the_fermi_level_percent": {"V 3d": 77, "Mo 4d": 10, "Al 3p": 5, "the rest": 8}, "states_at_the_fermi_level_per_eV_per_atom_of_its_element": {"V 3d": 1.11, "Mo 4d": 0.69, "Al 3p": 0.19}}, "structure": {"cell": {"a": 4.817, "c": 4.808}, "sites": [["V", "1a", 0, 0, 0], ["V", "4k", 0.2535, 0.5, 0.2538], ["Mo", "1d", 0, 0, 0.5], ["Al", "2g", 0, 0.5, 0.7535]], "relaxed_in": "r²SCAN", "starting_structure": "a calculated one from the Open Quantum Materials Database"}, "ground_state": {"method": "r²SCAN", "program": "our DFT code", "energy_above_hull_meV_per_atom": 75, "magnetic_order": "ferromagnetic", "kind_of_order_is_decided_in_this_method": false}, "notes_on_the_results": {"notes": ["Within 1.5 eV of the Fermi level the density of states, per eV and atom and averaged over about 0.1 eV, is highest (1.81) at −0.20 eV. It stays above half of that from −2.18 to −0.03 eV, which reaches beyond those 1.5 eV. Within 1.5 eV of the Fermi level it is lowest (0.47) at +0.65 eV.", "The remaining notes are on the crystal's structure and ground state.", "The magnetic order is undecided, since the lowest states are too close to rank with confidence."]}, "run_times": {"this_property": ["Our DFT code, r²SCAN single point with density of states (8 atoms, 8×8×8 k-mesh, 14×14×14 k-mesh for the density of states, spin-polarised): 63 s on 16 vCPUs (AMD EPYC)."]}}